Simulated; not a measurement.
{"formula": "C10H12CoN2O8S2", "space_group": "C2/c", "property": "effective masses", "method": {"name": "r²SCAN+rVV10 without spin–orbit coupling or phonons, as the bare bands' conductivity masses, averaged over each edge's carriers at 300 K", "program": "The DFT code and BoltzTraP2 26.3.1"}, "notes": ["A carrier's mass is the harmonic mean over directions.", "The distance to the next band is the least at one k-point, among the states within 0.1 eV of the edge.", "A density-of-states mass is that of one band with both spins which would hold as many carriers.", "The moments are held in their order, which a real crystal may have lost at 300 K. Another order, even of nearly the same energy, can halve or double a heavy mass.", "Values are capped at 50 mₑ. A heavier mass is only rough, and the interpolation's noise can make it far too light.", "Coordinates of k are in the reciprocal axes of the conventional cell.", "The remaining notes are on the crystal's structure and ground state.", "Without a U, the gap in r²SCAN+rVV10 of a compound with moments on an open d shell can be several times too narrow.", "r²SCAN+rVV10 can choose the wrong magnetic order, or give one to a crystal that really has none."], "caution": "Some of these results are doubtful; see the notes after them.", "structure": {"cell": {"a": 13.412, "b": 7.043, "c": 15.762, "beta": 107.84}, "sites": [["N", "8f", 0.0583, 0.1632, 0.3913], ["H", "8f", 0.038, 0.3548, 0.0731], ["H", "8f", 0.0459, 0.3128, 0.5903], ["H", "8f", 0.1054, 0.4765, 0.7757], ["H", "8f", 0.1512, 0.402, 0.2093], ["H", "8f", 0.2012, 0.0984, 0.6428], ["H", "8f", 0.2593, 0.0807, 0.0296], ["Co", "4e", 0, 0.1931, 0.25], ["C", "8f", 0.0278, 0.2599, 0.4524], ["C", "8f", 0.0758, 0.2376, 0.5433], ["C", "8f", 0.1376, 0.0413, 0.421], ["C", "8f", 0.1614, 0.1167, 0.5725], ["C", "8f", 0.1934, 0.0156, 0.5099], ["O", "8f", 0.099, 0.4061, 0.2411], ["O", "8f", 0.1165, 0.0084, 0.7535], ["O", "8f", 0.1119, 0.2864, 0.8456], ["O", "8f", 0.2231, 0.3762, 0.1381], ["S", "8f", 0.1635, 0.1072, 0.8388]], "relaxed_in": "r²SCAN+rVV10", "starting_structure": "a measured one from the Crystallography Open Database"}, "values": {"electron_mass_mₑ": "over 50", "electron_masses_by_direction_mₑ": {"at 2° from [101]": 30, "at 12° from [10−1]": "over 50", "along b": "over 50"}, "electron_density_of_states_mass_mₑ": 13, "effective_density_of_conduction_states_at_300_K_per_cm3": 1.2e+21, "conduction_bottom_at": "zone-boundary point k = (1, 0, 0)", "distance_to_the_next_conduction_band_of_its_spin_eV": 0.0, "distance_to_the_conduction_bottom_of_the_other_spin_eV": 0.62, "hole_mass_mₑ": "over 50", "hole_masses_by_direction_mₑ": {"at 8° from [101]": "over 50", "along b": "over 50", "at 18° from [10−1]": "over 50"}, "hole_density_of_states_mass_mₑ": 15, "effective_density_of_valence_states_at_300_K_per_cm3": 1.5e+21, "valence_top_at": "Γ", "distance_to_the_next_valence_band_of_its_spin_eV": 0.0, "distance_to_the_valence_top_of_the_other_spin_eV": 0.6}, "ground_state": {"method": "r²SCAN+rVV10", "program": "dft", "energy_above_hull_meV_per_atom": 225, "magnetic_order": "ferromagnetic", "kind_of_order_is_decided_in_this_method": false}, "notes_on_the_results": {"notes": ["The conduction band comes within 0.02 eV of its bottom at a point near k = (1, 0.28, 0) too.", "Electrons, whose edge lies at the zone-boundary point k = (1, 0, 0): 30.3 mₑ at 2° from [101], 250 at 12° from [10−1] and 430 along b, with a harmonic mean of 76. Their band comes within 0.02 eV of that edge at a point near k = (1, 0.28, 0), where the gap counts as direct. Their density-of-states mass, that of one band with both spins which would hold as many carriers as all their valleys do, is 13.2 mₑ. At the edge's own wavevector, the next band of its spin lies 0.04 eV higher. Among the states within 0.1 eV of the edge, that vertical distance falls to zero. The other spin's edge lies about 0.62 eV higher.", "The valence band comes within 0.02 eV of its top at a point near k = (1, 0.28, 0) too.", "Holes, whose edge lies at Γ: 96 mₑ at 8° from [101], 420 along b and 550 at 18° from [10−1], with a harmonic mean of 200. Their band comes within 0.02 eV of that edge at a point near k = (1, 0.28, 0), where the gap counts as direct. Their density-of-states mass, that of one band with both spins which would hold as many carriers as all their valleys do, is 15.2 mₑ. At the edge's own wavevector, the next band of its spin lies 0.03 eV lower. Among the states within 0.1 eV of the edge, that vertical distance falls to zero. The other spin's edge lies about 0.60 eV lower.", "The gap of these bands, 1.71 eV, is well under HSE06's, 4.14, but HSE06 can overstate the gaps of such compounds, so either may be the nearer.", "The interpolation failed our checks on a uniform k-mesh of 72 points, so these masses are from one of 240, with any finer points near the band edges.", "A check of the slopes at some points suggests that the interpolation makes the electrons about 9% too heavy.", "The remaining notes are on the crystal's structure and ground state.", "Its volume ends 5% smaller than in the measured structure from which it began. The calculation leaves out thermal and zero-point expansion.", "The magnetic order is undecided, since the lowest states are too close to rank with confidence. The spins lie 7.0 Å or more apart and hardly couple, so they would be paramagnetic at all but the lowest temperatures."], "on_the_method": {"known_error": "We have no test on magnets or on crystals of molecules or on bands as narrow as its electrons' and holes', whose masses depend strongly on the functional, and whose real carriers often hop as small polarons."}}, "run_times": {"this_property": ["r²SCAN+rVV10 single point with band energies, 10 runs (70 atoms, 64 k-points, spin-polarised): from 49 s (bands at 23 k-points) to 8.8 min (bands at 320 k-points) on 16 vCPUs, summing to 34 min.", "BoltzTraP2, band interpolation and Boltzmann transport, 2 runs (70 atoms, 6 bands): 2 s (43 irreducible k-points) and 3 s (119 irreducible k-points) on 4 vCPUs.", "Together these used 9.0 vCPU-hours."]}}